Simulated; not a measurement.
{"material": "amorphous SiO₂/largely crystalline HfO₂ with an oxide layer of 75% Ac and 25% Sr", "family": "dipole layers between amorphous silica and largely crystalline hafnia", "design": {"dopant": "Ac", "codopant": "Sr", "share": 25}, "added_cations_1e14_per_cm2": {"Ac": 5.44, "Sr": 1.81}, "method": "Learned potentials made this structure. NEP89 quenched the two films, and PET-MAD relaxed them, and then, with every mass set to 25 u, melted the middle of the stack at 5000 K, held it at 3200 K for 4.5 ps, cooled it to 1400 K in 9 ps and then to 100 K, and relaxed it. r²SCAN at 500 eV (PAW, Γ point, dipole correction) then relaxed it for up to 12 steps, towards 0.12 eV/Å. Atoms tagged 0 stayed where the potentials put them, and those tagged 2 moved as one body. The undoped stacks' and crystalline oxides' values were calculated beforehand in the DFT code, with the same PAW files. A threshold shift is the vacuum step of a blank, which is the same stack with a layer of HfO₂, less this stack's.", "check_against_measurements": "This method missed its check: for six elements, differences between mean shifts were 0.32 V off, where 0.25 was allowed and predicting no change gives 0.44. That supports a large change's direction, and not its size. The other quantities are unchecked. No measured shift was compared for Ac. Measured with Sr alone, in other stacks: the most negative of five caps of unknown dose (Kirsch et al., Applied Physics Letters, 2008), whose shifts were 0.25 to 0.6 V in size (Sivasubramani et al., VLSI Symposium 2007).", "limits": "There is no silicon channel, gate metal or fixed charge, and the layer was put at the interface by hand. The potentials have no explicit long-range electrostatics. PET-MAD's energies favour large dipoles more than r²SCAN's do, so it probably exaggerates differences between layers. The slab's free faces can set its gap. The melt's height is fixed by an assumed volume for each oxide, which the added thickness mostly repeats.", "note": "This is one small glass. Its step scatters from glass to glass by 0.6 to 1.2 V, depending on the layer, so only the mean of many is a prediction. A state's shares are as the DFT code divides it among the atoms, and another division would give other shares.", "zero_of_the_shifts": "The blank only adds HfO₂ to HfO₂, which should shift nothing, yet its vacuum step lies 0.26 ± 0.05 V from that of the stack with no layer, for an unknown cause. So the zero of these shifts is unsure by about that much, and those from the blank were mostly more negative than the measured ones.", "threshold_shift_of_all_cells_V": {"mean": -0.721, "standard_error": 0.079, "cells": 128, "mean_from_the_stack_with_no_layer": -0.456}, "r2SCAN": {"vacuum_step_hafnia_less_silica_eV": -0.456, "slab_gap_eV": 3.782, "highest_filled_state_shares": {"Si": 0.0, "O": 0.95, "Hf": 0.02, "Sr": 0.0, "Ac": 0.02}, "lowest_empty_state_shares": {"Si": 0.0, "O": 0.43, "Hf": 0.56, "Sr": 0.0, "Ac": 0.01}, "threshold_shift_V": -1.15, "largest_force_left_eV_per_angstrom": 0.515, "dopants": {"Ac": {"effective_coordination_number": 5.85, "oxygen_bond_angstrom": 2.508, "share_of_its_oxygens_on_Si": 0.34, "share_of_its_oxygens_on_Hf": 0.69}, "Sr": {"effective_coordination_number": 4.89, "oxygen_bond_angstrom": 2.534, "share_of_its_oxygens_on_Si": 0.83, "share_of_its_oxygens_on_Hf": 0.17}}, "Si_O_Si_bridges": 42, "oxygens_on_one_Si": 12, "O_O_bonds": 0}, "structure_from_the_learned_potentials": {"cell_angstrom": [10.5, 10.5, 30.0], "elements": "Si Si O O Si O O Si O Si Si Si O O O O Si Si O O O O Si O O O O O Si O Si O O O O O Si O Si O Si O O O O O O O O O Si O Si Si Si Si O Si O O O O O Si Si O O O O O O Si O Hf O Hf O O O O O O O O O Hf O Hf Hf O O O O O O Hf Hf O Hf Hf O O O O O O Hf Hf O Hf Hf Hf O O Hf O Hf O O Hf O Hf O O Hf Hf O Hf O O O O O O Hf O O O O Hf O Hf O O O Sr Ac Ac O Ac Sr Ac O O O O O O Ac O Ac O O", "tags": "0110000100011010001011010101101001010110101110000001011100011110110101012221211111212112122112121111211222211121222122222222121122211122112211111111111111111111111", "positions_angstrom": [[4.136, 7.156, 6.442], [7.968, 10.304, 12.712], [7.648, 3.031, 11.361], [8.192, 3.64, 8.761], [0.783, 10.255, 6.094], [3.46, 0.611, 9.126], [5.888, 6.121, 8.661], [4.44, 6.313, 11.793], [10.328, 5.417, 8.039], [1.398, 2.364, 6.588], [1.23, 7.497, 6.013], [9.606, 5.446, 12.43], [8.898, 0.701, 13.631], [1.045, 3.868, 6.164], [2.832, 2.79, 10.435], [9.166, 0.664, 8.959], [3.33, 0.616, 7.519], [4.938, 7.411, 9.058], [1.416, 10.018, 15.495], [4.761, 0.127, 6.98], [5.417, 2.458, 12.906], [0.771, 7.49, 16.724], [5.347, 4.935, 7.639], [0.702, 8.161, 11.742], [4.253, 4.158, 8.548], [7.104, 9.292, 13.625], [7.31, 9.97, 7.195], [1.409, 6.408, 9.936], [9.615, 8.099, 11.286], [4.71, 5.647, 6.323], [8.7, 3.585, 10.291], [0.608, 2.029, 7.969], [0.932, 1.259, 5.459], [1.073, 0.708, 10.211], [3.703, 7.352, 8.001], [4.305, 4.786, 11.161], [5.804, 9.42, 7.264], [5.416, 2.492, 10.281], [0.6, 9.131, 16.537], [8.168, 1.87, 6.814], [10.472, 1.514, 9.352], [9.794, 10.191, 6.691], [0.771, 2.936, 14.018], [6.829, 0.612, 11.774], [2.93, 6.775, 12.198], [0.265, 6.257, 5.57], [1.03, 7.616, 7.643], [5.348, 8.243, 6.196], [2.071, 10.156, 7.113], [5.714, 8.797, 8.767], [7.937, 3.423, 7.187], [10.052, 2.71, 10.337], [8.584, 0.428, 7.438], [2.64, 1.129, 10.421], [4.226, 3.574, 10.052], [1.496, 6.735, 11.521], [6.418, 3.913, 7.01], [10.377, 4.962, 6.477], [2.784, 7.264, 5.586], [4.735, 7.402, 10.636], [9.027, 7.006, 12.408], [9.098, 4.989, 10.969], [9.252, 4.721, 13.825], [0.256, 6.779, 8.808], [6.32, 2.179, 11.628], [8.899, 9.489, 11.58], [2.973, 2.084, 6.889], [9.625, 7.585, 9.718], [0.846, 8.879, 5.243], [5.379, 6.392, 13.054], [8.918, 4.305, 6.232], [10.221, 3.789, 14.925], [3.458, 0.297, 24.693], [10.078, 7.294, 23.229], [5.944, 2.045, 22.929], [8.302, 5.387, 20.553], [5.941, 5.544, 22.936], [4.329, 9.375, 18.911], [4.43, 2.081, 19.109], [7.108, 5.175, 18.938], [7.041, 2.144, 18.94], [9.986, 8.767, 19.742], [0.692, 9.043, 22.937], [9.681, 3.703, 20.878], [0.69, 5.545, 22.942], [0.672, 7.324, 18.819], [5.746, 0.602, 17.114], [2.165, 2.045, 24.321], [5.784, 0.368, 19.231], [8.706, 3.793, 24.698], [8.667, 2.05, 22.734], [7.18, 9.357, 18.847], [9.547, 1.479, 18.846], [3.42, 2.052, 22.737], [7.145, 0.394, 20.86], [10.077, 3.794, 23.226], [3.062, 2.04, 20.618], [1.752, 1.688, 18.947], [2.392, 5.377, 16.519], [8.372, 2.029, 20.609], [5.942, 9.044, 22.934], [9.702, 0.374, 21.15], [7.14, 3.697, 21.029], [3.418, 9.042, 22.74], [3.456, 3.794, 24.696], [8.664, 5.544, 22.741], [2.164, 5.543, 24.326], [3.413, 9.017, 20.663], [3.379, 5.356, 14.727], [8.221, 9.162, 20.613], [2.163, 9.043, 24.324], [0.484, 0.175, 19.567], [8.706, 0.297, 24.688], [8.705, 7.294, 24.699], [7.412, 9.043, 24.322], [3.891, 6.723, 16.85], [10.08, 0.295, 23.221], [6.265, 3.793, 24.747], [3.415, 5.544, 22.739], [7.414, 2.045, 24.318], [3.455, 7.294, 24.694], [4.83, 0.295, 23.223], [6.267, 0.296, 24.747], [1.015, 3.793, 24.753], [3.149, 5.529, 20.496], [7.412, 5.543, 24.324], [4.483, 5.249, 19.092], [5.774, 3.716, 19.543], [1.017, 0.295, 24.747], [1.015, 7.296, 24.757], [6.264, 7.295, 24.75], [2.666, 3.48, 16.829], [2.016, 0.092, 20.848], [1.874, 5.664, 18.548], [4.827, 3.794, 23.222], [8.666, 9.04, 22.739], [4.551, 0.313, 21.065], [2.034, 3.822, 20.532], [0.692, 2.046, 22.934], [4.827, 7.292, 23.223], [2.032, 7.481, 20.319], [4.757, 6.916, 15.02], [4.51, 7.299, 21.052], [4.48, 3.752, 21.137], [2.995, 0.596, 11.87], [0.763, 0.54, 13.431], [8.126, 0.953, 16.688], [4.757, 10.33, 13.381], [0.731, 5.556, 12.348], [3.261, 1.034, 16.9], [8.431, 7.624, 14.927], [5.789, 7.239, 18.351], [1.228, 9.519, 18.042], [6.479, 7.044, 15.997], [0.486, 4.9, 15.848], [9.816, 5.969, 19.306], [9.332, 2.897, 15.942], [4.086, 8.669, 14.729], [3.142, 3.397, 13.491], [7.662, 7.277, 20.783], [0.395, 3.67, 18.587], [3.47, 1.412, 14.614], [9.492, 9.406, 16.398]]}, "structure_after_r2SCAN": {"cell_angstrom": [10.5, 10.5, 30.0], "elements": "Si Si O O Si O O Si O Si Si Si O O O O Si Si O O O O Si O O O O O Si O Si O O O O O Si O Si O Si O O O O O O O O O Si O Si Si Si Si O Si O O O O O Si Si O O O O O O Si O Hf O Hf O O O O O O O O O Hf O Hf Hf O O O O O O Hf Hf O Hf Hf O O O O O O Hf Hf O Hf Hf Hf O O Hf O Hf O O Hf O Hf O O Hf Hf O Hf O O O O O O Hf O O O O Hf O Hf O O O Sr Ac Ac O Ac Sr Ac O O O O O O Ac O Ac O O", "tags": "0110000100011010001011010101101001010110101110000001011100011110110101012221211111212112122112121111211222211121222122222222121122211122112211111111111111111111111", "positions_angstrom": [[4.136, 7.156, 6.442], [7.786, 10.26, 12.589], [7.561, 2.942, 11.345], [8.192, 3.64, 8.761], [0.783, 10.255, 6.094], [3.46, 0.611, 9.126], [5.888, 6.121, 8.661], [4.358, 6.268, 11.78], [10.328, 5.417, 8.039], [1.398, 2.364, 6.588], [1.23, 7.497, 6.013], [9.463, 5.488, 12.389], [8.557, 0.751, 13.556], [1.045, 3.868, 6.164], [2.742, 2.79, 10.354], [9.166, 0.664, 8.959], [3.33, 0.616, 7.519], [4.938, 7.411, 9.058], [0.686, 9.61, 15.142], [4.761, 0.127, 6.98], [5.334, 2.327, 12.933], [-0.488, 7.31, 16.383], [5.347, 4.935, 7.639], [0.633, 8.163, 11.702], [4.253, 4.158, 8.548], [6.943, 9.182, 13.43], [7.31, 9.97, 7.195], [1.383, 6.397, 9.937], [9.55, 8.123, 11.232], [4.71, 5.647, 6.323], [8.625, 3.536, 10.316], [0.608, 2.029, 7.969], [0.932, 1.259, 5.459], [1.043, 0.685, 10.181], [3.703, 7.352, 8.001], [4.249, 4.752, 11.161], [5.804, 9.42, 7.264], [5.331, 2.476, 10.277], [-0.263, 8.934, 16.224], [8.168, 1.87, 6.814], [10.456, 1.531, 9.354], [9.794, 10.191, 6.691], [0.372, 2.823, 13.777], [6.667, 0.515, 11.599], [2.839, 6.692, 12.208], [0.265, 6.257, 5.57], [1.03, 7.616, 7.643], [5.348, 8.243, 6.196], [2.071, 10.156, 7.113], [5.714, 8.797, 8.767], [7.937, 3.423, 7.187], [10.009, 2.7, 10.353], [8.584, 0.428, 7.438], [2.613, 1.124, 10.387], [4.162, 3.565, 10.05], [1.41, 6.722, 11.532], [6.418, 3.913, 7.01], [10.377, 4.962, 6.477], [2.784, 7.264, 5.586], [4.63, 7.359, 10.611], [8.895, 7.041, 12.303], [8.964, 4.97, 10.947], [9.054, 4.812, 13.789], [0.256, 6.779, 8.808], [6.21, 2.096, 11.62], [8.887, 9.544, 11.526], [2.973, 2.084, 6.889], [9.604, 7.606, 9.658], [0.846, 8.879, 5.243], [5.247, 6.443, 13.064], [8.918, 4.305, 6.232], [9.952, 3.704, 14.762], [2.568, -0.011, 24.261], [9.187, 6.986, 22.798], [5.054, 1.737, 22.498], [7.46, 5.058, 20.15], [5.051, 5.236, 22.505], [3.512, 9.128, 18.518], [3.634, 1.723, 18.745], [6.273, 4.833, 18.538], [6.226, 1.858, 18.503], [9.166, 8.481, 19.321], [-0.198, 8.735, 22.505], [8.827, 3.412, 20.492], [-0.2, 5.238, 22.511], [-0.173, 7.021, 18.426], [5.045, 0.265, 16.649], [1.274, 1.738, 23.89], [5.024, 0.066, 18.794], [7.816, 3.486, 24.266], [7.777, 1.742, 22.302], [6.373, 9.046, 18.496], [8.732, 1.271, 18.454], [2.53, 1.744, 22.306], [6.311, 0.118, 20.46], [9.187, 3.487, 22.795], [2.215, 1.712, 20.175], [0.938, 1.402, 18.495], [2.286, 4.933, 16.539], [7.532, 1.741, 20.182], [5.052, 8.736, 22.502], [8.868, 0.077, 20.715], [6.278, 3.376, 20.616], [2.528, 8.735, 22.309], [2.565, 3.486, 24.264], [7.774, 5.236, 22.309], [1.273, 5.236, 23.894], [2.534, 8.726, 20.229], [3.153, 5.111, 14.686], [7.419, 8.882, 20.198], [1.273, 8.735, 23.893], [-0.371, -0.093, 19.1], [7.816, -0.011, 24.256], [7.814, 6.987, 24.268], [6.522, 8.735, 23.89], [3.172, 6.799, 16.636], [9.19, -0.013, 22.789], [5.375, 3.485, 24.315], [2.525, 5.236, 22.308], [6.524, 1.738, 23.886], [2.564, 6.986, 24.263], [3.94, -0.013, 22.791], [5.377, -0.011, 24.316], [0.125, 3.485, 24.322], [2.294, 5.221, 20.045], [6.522, 5.235, 23.893], [3.539, 4.8, 18.465], [4.934, 3.374, 19.099], [0.127, -0.012, 24.316], [0.124, 6.989, 24.325], [5.374, 6.987, 24.318], [2.659, 3.034, 16.341], [1.146, -0.2, 20.402], [1.106, 5.407, 18.236], [3.936, 3.486, 22.79], [7.776, 8.733, 22.307], [3.696, -0.011, 20.676], [1.2, 3.511, 20.141], [-0.198, 1.738, 22.502], [3.937, 6.984, 22.792], [1.147, 7.191, 19.997], [4.148, 6.894, 14.862], [3.654, 6.961, 20.586], [3.645, 3.518, 20.688], [3.008, 0.545, 11.774], [0.509, 0.374, 13.184], [7.426, 0.988, 16.163], [4.606, 10.241, 13.413], [0.583, 5.572, 12.324], [2.548, 0.504, 16.563], [7.822, 7.364, 14.773], [5.053, 6.988, 18.176], [0.506, 9.171, 17.696], [5.824, 7.048, 15.87], [0.393, 4.592, 15.768], [8.994, 5.658, 18.933], [8.935, 2.928, 15.767], [3.444, 8.606, 14.386], [2.839, 3.142, 13.521], [6.868, 6.973, 20.352], [-0.428, 3.442, 18.156], [2.81, 1.013, 14.324], [8.73, 9.541, 16.215]]}, "run_times": ["melt and quench of 2 cells with the learned potential PET-MAD, 64 runs (163 atoms): 2,123 to 6,211 s each on 4 vCPUs (AMD EPYC, Intel Xeon).", "r²SCAN relaxation, 128 runs (163 atoms): 343 to 2,501 s each on 16 vCPUs (AMD EPYC, Intel Xeon).", "HSE06 single point, 4 runs (163 atoms): 776 to 2,224 s each on 16 vCPUs (AMD EPYC, Intel Xeon)."]}